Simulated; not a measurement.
{"formula": "MoBe2", "space_group": "P6_3/mmc", "property": "shifts of the vibrations at Γ with pressure", "method": {"name": "harmonic modes at Γ, from force constants by perturbation theory in r²SCAN, in cells with 2% less and more volume, with the shape and atoms relaxed", "program": "The DFT code, with our own scripts for the modes and their slopes", "known_error": "In our only test on a metal, Sb, the slope was nearly twice the measured one, while in 14 insulators without moments, half of 62 measured slopes, all under 10 cm⁻¹ per GPa, were met within 0.4."}, "notes": ["A Grüneisen parameter is −d ln ν/d ln V, and a slope is that times the frequency over the bulk modulus, both at zero pressure and 0 K.", "In our tests, two codes' Grüneisen parameters differed by up to 0.15 for lines above 170 cm⁻¹, and mostly by up to 0.4 for those from 90 to 150, and none under 90 was compared. For a line near 90 cm⁻¹ that pressure softens fast, they were −5.9 and −4.4.", "In our tests on 20 non-magnetic metals in r²SCAN, 1.5 times the k-points along each axis changed the highest line's Grüneisen parameter by 3% or less in 18, and by 10 and 14% in the other two.", "The k-points can move a metal's low modes far: in our tests a denser mesh raised one by half in one metal, and made a large imaginary one real in another."], "caution": "Some of these results are doubtful; see the notes after them.", "structure": {"cell": {"a": 4.437, "c": 7.291}, "sites": [["Mo", "4f", "1/3", "2/3", 0.0623], ["Be", "2a", 0, 0, 0], ["Be", "6h", 0.8303, 0.6606, 0.25]], "relaxed_in": "r²SCAN", "starting_structure": "a calculated one from the Materials Project"}, "values": {"highest_mode_slope_cm-1_per_GPa": 4.2, "highest_mode_gruneisen_parameter": 1.24, "least_gruneisen_parameter_of_modes_from_50_cm-1": 0.9, "modes": [{"frequency_cm-1": 165, "symmetry": "E2u", "allowed_in": "neither Raman nor infrared", "gruneisen_parameter": 0.9, "slope_cm-1_per_GPa": 0.7, "kinetic_energy_and_motion": "Mo 98%"}, {"frequency_cm-1": 206, "symmetry": "E1g", "allowed_in": "Raman", "gruneisen_parameter": 2.24, "slope_cm-1_per_GPa": 2.3, "kinetic_energy_and_motion": "Mo 99%"}, {"frequency_cm-1": 210, "symmetry": "E2g", "allowed_in": "Raman", "gruneisen_parameter": 1.96, "slope_cm-1_per_GPa": 2.0, "kinetic_energy_and_motion": "Mo 96%"}, {"frequency_cm-1": 225, "symmetry": "A1g", "allowed_in": "Raman", "gruneisen_parameter": 1.89, "slope_cm-1_per_GPa": 2.1, "kinetic_energy_and_motion": "Mo 100%"}, {"frequency_cm-1": 229, "symmetry": "B2u", "allowed_in": "neither Raman nor infrared", "gruneisen_parameter": 1.91, "slope_cm-1_per_GPa": 2.1, "kinetic_energy_and_motion": "Mo 100%"}, {"frequency_cm-1": 263, "symmetry": "B1g", "allowed_in": "neither Raman nor infrared", "gruneisen_parameter": 0.92, "slope_cm-1_per_GPa": 1.2, "kinetic_energy_and_motion": "Mo 99%"}, {"frequency_cm-1": 372, "symmetry": "A2u", "allowed_in": "infrared", "gruneisen_parameter": 1.33, "slope_cm-1_per_GPa": 2.4, "kinetic_energy_and_motion": "Be 85%, Mo 15%"}, {"frequency_cm-1": 405, "symmetry": "E1u", "allowed_in": "infrared", "gruneisen_parameter": 1.23, "slope_cm-1_per_GPa": 2.4, "kinetic_energy_and_motion": "Be 85%, Mo 15%"}, {"frequency_cm-1": 417, "symmetry": "E2g", "allowed_in": "Raman", "gruneisen_parameter": 1.07, "slope_cm-1_per_GPa": 2.2, "kinetic_energy_and_motion": "Be 97%"}, {"frequency_cm-1": 453, "symmetry": "E2u", "allowed_in": "neither Raman nor infrared", "gruneisen_parameter": 1.32, "slope_cm-1_per_GPa": 2.9, "kinetic_energy_and_motion": "Be 99%"}, {"frequency_cm-1": 467, "symmetry": "B1u", "allowed_in": "neither Raman nor infrared", "gruneisen_parameter": 1.29, "slope_cm-1_per_GPa": 3.0, "kinetic_energy_and_motion": "Be 100%"}, {"frequency_cm-1": 480, "symmetry": "A2g", "allowed_in": "neither Raman nor infrared", "gruneisen_parameter": 1.28, "slope_cm-1_per_GPa": 3.0, "kinetic_energy_and_motion": "Be 100%"}, {"frequency_cm-1": 491, "symmetry": "B1g", "allowed_in": "neither Raman nor infrared", "gruneisen_parameter": 1.61, "slope_cm-1_per_GPa": 3.9, "kinetic_energy_and_motion": "Be 99%"}, {"frequency_cm-1": 503, "symmetry": "E1g", "allowed_in": "Raman", "gruneisen_parameter": 1.37, "slope_cm-1_per_GPa": 3.4, "kinetic_energy_and_motion": "Be 99%"}, {"frequency_cm-1": 524, "symmetry": "B2u", "allowed_in": "neither Raman nor infrared", "gruneisen_parameter": 1.06, "slope_cm-1_per_GPa": 2.7, "kinetic_energy_and_motion": "Be 100%"}, {"frequency_cm-1": 529, "symmetry": "E1u", "allowed_in": "infrared", "gruneisen_parameter": 1.34, "slope_cm-1_per_GPa": 3.5, "kinetic_energy_and_motion": "Be 100%"}, {"frequency_cm-1": 570, "symmetry": "E2u", "allowed_in": "neither Raman nor infrared", "gruneisen_parameter": 1.41, "slope_cm-1_per_GPa": 3.9, "kinetic_energy_and_motion": "Be 99%"}, {"frequency_cm-1": 597, "symmetry": "E2g", "allowed_in": "Raman", "gruneisen_parameter": 1.22, "slope_cm-1_per_GPa": 3.6, "kinetic_energy_and_motion": "Be 99%"}, {"frequency_cm-1": 611, "symmetry": "A2u", "allowed_in": "infrared", "gruneisen_parameter": 1.41, "slope_cm-1_per_GPa": 4.2, "kinetic_energy_and_motion": "Be 99%"}, {"frequency_cm-1": 611, "symmetry": "E1u", "allowed_in": "infrared", "gruneisen_parameter": 1.23, "slope_cm-1_per_GPa": 3.7, "kinetic_energy_and_motion": "Be 100%"}, {"frequency_cm-1": 692, "symmetry": "A1g", "allowed_in": "Raman", "gruneisen_parameter": 1.19, "slope_cm-1_per_GPa": 4.0, "kinetic_energy_and_motion": "Be 100%"}, {"frequency_cm-1": 693, "symmetry": "B2u", "allowed_in": "neither Raman nor infrared", "gruneisen_parameter": 1.24, "slope_cm-1_per_GPa": 4.2, "kinetic_energy_and_motion": "Be 100%"}], "bulk_modulus_GPa": 205, "percent_change_of_axes_for_1_percent_of_volume": {"a": 0.33, "c": 0.33}}, "ground_state": {"method": "r²SCAN", "program": "dft", "energy_above_hull_meV_per_atom": 0, "magnetic_order": "none"}, "notes_on_the_results": {"notes": ["If it's really a metal, free electrons largely hide the infrared lines.", "A separate calculation of its harmonic spectrum, by frozen waves, found no imaginary mode at its own wavevectors."]}, "run_times": {"this_property": ["r²SCAN relaxation in a fixed cell, 5 runs (12 atoms, 847 k-points): from 9 s (3 steps) to 13 s (4 steps) on 16 vCPUs (Intel Xeon), summing to 52 s.", "r²SCAN DFPT Γ-point phonons with their ground state, 3 runs (12 atoms, 847 k-points): 5.6 to 7.9 min each on 16 vCPUs (Intel Xeon), summing to 20 min.", "Together these used 5.5 vCPU-hours."]}}